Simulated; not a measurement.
{"formula": "C6H10BF4N3O2", "space_group": "P2_1", "property": "relaxed structure and formation energy", "method": {"name": "r²SCAN+rVV10", "program": "dft", "known_error": "On molecular and organic crystals with hydrogen in our tests, none with a Hubbard U, it put 14 formation energies 0.1 eV per atom below their measured enthalpies, and made volumes 5% too small, on average. Its competing phases and elements may have used any of our builds. Put on one zero, their energies agreed within 0.13 meV per atom in nine of ten, but about one magnetic run in fifty ended in another state."}, "notes": ["The hull is built from a list of measured and predicted phases of these elements, in the same method. Most of those were relaxed by a learned potential and then loosely by DFT, which in a few left the potential's cell as it was.", "The formation energy leaves out zero-point energy, which matters with so much hydrogen, and in our tests those of compounds rich in N–H bonds lay 0.06 to 0.19 eV per atom below their measured enthalpies.", "The cohesive energy is relative to free atoms, and not to free molecules.", "An organic compound can lie far above the hull and still keep, since its bonds change only over high barriers.", "The groups are judged by their atoms' distances, and leave out bonds to metals.", "A label such as C1 counts that element's sites, in the structure's order.", "The formation energy is relative to graphite, H₂ molecules, α-rhombohedral B, O₂ molecules, N₂ molecules and F₂ molecules.", "Our list of phases has no other structure of this formula, so none was compared.", "In a crystal of molecules, the gap in r²SCAN+rVV10 was typically 35 to 45% narrower than by G₀W₀ in our tests."], "structure": {"cell": {"a": 4.881, "b": 8.984, "c": 9.878, "beta": 91.15}, "sites": [["C", "2a", 0.0709, 0, 0.4722], ["C", "2a", 0.2, 0.1314, 0.5475], ["C", "2a", 0.2597, 0.0861, 0.6945], ["C", "2a", 0.3704, 0.2101, 0.7779], ["C", "2a", 0.4027, 0.7179, 0.1397], ["C", "2a", 0.4003, 0.439, 0.8597], ["H", "2a", 0.0542, 0.2231, 0.5443], ["H", "2a", 0.0679, 0.045, 0.735], ["H", "2a", 0.0775, 0.3805, 0.7253], ["H", "2a", 0.2421, 0.9005, 0.0257], ["H", "2a", 0.2524, 0.6349, 0.112], ["H", "2a", 0.4158, 0.2094, 0.3819], ["H", "2a", 0.3606, 0.555, 0.8772], ["H", "2a", 0.4044, -0.0067, 0.6996], ["H", "2a", 0.3928, 0.6037, 0.5106], ["H", "2a", 0.479, 0.7815, 0.4714], ["B", "2a", 0.1152, 0.2541, 0.1619], ["O", "2a", 0.1705, 0.4699, 0.4954], ["O", "2a", 0.2086, 0.9297, 0.387], ["N", "2a", 0.2502, 0.3492, 0.781], ["N", "2a", 0.3906, 0.8608, 0.0902], ["N", "2a", 0.4525, 0.1853, 0.4823], ["F", "2a", 0.0389, 0.3898, 0.0996], ["F", "2a", 0.0451, 0.7273, 0.7254], ["F", "2a", 0.082, 0.1392, 0.0674], ["F", "2a", 0.3922, 0.2641, 0.2029]], "relaxed_in": "r²SCAN+rVV10", "before_relaxation": {"source": "a measured one from the Crystallography Open Database", "space_group": "P2_1", "cell": {"a": 5.026, "b": 9.089, "c": 10.218, "beta": 93.48}, "sites": [["C", "2a", 0.0759, 0, 0.4751], ["C", "2a", 0.2052, 0.1319, 0.5472], ["C", "2a", 0.2733, 0.0893, 0.6904], ["C", "2a", 0.3821, 0.2138, 0.7719], ["C", "2a", 0.3984, 0.722, 0.1448], ["C", "2a", 0.407, 0.4375, 0.854], ["H", "2a", 0.089, 0.2084, 0.539], ["H", "2a", 0.1138, 0.0525, 0.7281], ["H", "2a", 0.114, 0.3784, 0.725], ["H", "2a", 0.265, 0.8884, 0.049], ["H", "2a", 0.281, 0.6594, 0.124], ["H", "2a", 0.387, 0.2154, 0.4], ["H", "2a", 0.387, 0.5404, 0.866], ["H", "2a", 0.4032, 0.0103, 0.693], ["H", "2a", 0.417, 0.6174, 0.507], ["H", "2a", 0.485, 0.7664, 0.482], ["B", "2a", 0.1163, 0.2582, 0.159], ["O", "2a", 0.1612, 0.4754, 0.5006], ["O", "2a", 0.2086, 0.9256, 0.3994], ["N", "2a", 0.2618, 0.3499, 0.7748], ["N", "2a", 0.3883, 0.8627, 0.0958], ["N", "2a", 0.4469, 0.1825, 0.4836], ["F", "2a", 0.0336, 0.39, 0.1029], ["F", "2a", 0.0355, 0.7244, 0.7368], ["F", "2a", 0.0901, 0.1492, 0.0645], ["F", "2a", 0.3786, 0.2679, 0.2056]]}}, "values": {"formation_energy_eV_per_atom": -0.925, "energy_above_hull_meV_per_atom": 120, "cohesive_energy_eV_per_atom": 4.75, "band_gap_eV": 4.93, "gap_is_direct": true, "least_direct_gap_eV": 4.93, "density_g_per_cm3": 1.86, "volume_Å3_per_atom": 8.33, "magnetic_order": "none", "covalent_groups_of_non_metals_per_formula_unit": {"C6H10N3O2": 1, "BF4": 1}, "dimensions_of_bonding": 0, "is_polar": true, "nearest_neighbours_Å": {"H–N": 1.02, "C–H": 1.07, "C–O": 1.26, "C–C": 1.36, "B–F": 1.39}, "neighbours": {"C1": "2 O at 1.26 Å (125° apart) and 1 C at 1.52 Å", "C2": "1 H at 1.09 Å, 1 N at 1.48 Å and 2 C at 1.52 and 1.53 Å", "C3": "2 H at 1.09 Å (106° apart) and 2 C at 1.48 and 1.53 Å (C–C–C 113°)", "C4": "2 C at 1.36 and 1.48 Å and 1 N at 1.38 Å", "C5": "1 H at 1.08 Å, 1 C at 1.36 Å and 1 N at 1.37 Å (C–C–N 107°)", "C6": "1 H at 1.07 Å and 2 N at 1.33 Å (N–C–N 108°)", "H1, H2, H5, H7 and H8": "1 C at 1.07 to 1.09 Å", "H3": "1 N at 1.04 Å, facing 1 O at 1.82 Å (N–H···O 175°)", "H4 and H6": "1 N at 1.02 to 1.03 Å, facing 1 F at 1.83 to 1.84 Å (N–H···F 157 to 173°)", "H9": "1 N at 1.05 Å, facing 1 O at 1.62 Å (N–H···O 176°)", "H10": "1 N at 1.03 Å, facing 1 O at 2.04 Å (N–H···O 158°)", "B": "4 F (1 at 1.39, 1 at 1.40 and 2 at 1.41 Å)", "O1 and O2": "1 C at 1.26 Å", "N1 and N2": "1 H at 1.02 to 1.04 Å and 2 C at 1.33 to 1.38 Å (C–N–C 109 to 110°)", "N3": "3 H (2 at 1.03 and 1 at 1.05 Å) and 1 C at 1.48 Å", "F1, F2, F3 and F4": "1 B at 1.39 to 1.41 Å"}, "lowest_mixture_of_other_formulas": [{"formula": "NH4BF4", "space_group": "Pnma", "share_of_atoms": 0.287, "formation_energy_eV_per_atom": -1.911, "structure_is_from": "the Materials Project"}, {"formula": "NH4F", "space_group": "P-43m", "share_of_atoms": 0.233, "formation_energy_eV_per_atom": -0.962, "structure_is_from": "our own calculations"}, {"formula": "C", "share_of_atoms": 0.21}, {"formula": "NH4HCO3", "space_group": "Pccn", "share_of_atoms": 0.202, "formation_energy_eV_per_atom": -0.965, "structure_is_from": "the Materials Project"}, {"formula": "NH4B3O5", "space_group": "C2/c", "share_of_atoms": 0.042, "formation_energy_eV_per_atom": -1.793, "structure_is_from": "the Materials Project"}, {"formula": "N2", "space_group": "P4_2/mnm", "share_of_atoms": 0.024, "formation_energy_eV_per_atom": -0.047, "structure_is_from": "the Materials Project"}], "energy_above_that_mixture_meV_per_atom": 120}, "measured": ["Measured at an unlisted temperature: a = 5.026 Å, b = 9.089 Å, c = 10.218 Å and β = 93.48° (Acta Crystallographica E, 2006; COD 2208348). The relaxed volume is 7.0% smaller. In the measured cell, the relaxed fractional coordinates put every atom but H within 0.14 Å of its measured place, and every H within 0.29 Å. A measured place of H is often rough, above all where it was found with X-rays, which hardly see H and put it too near the atom that it is bonded to.", "Measured: volume 8.96 Å³/atom (293 K, diffraction)."], "notes_on_the_results": {"notes": ["DFT reaches this structure both by itself and after a learned potential has taken the relaxation's first steps. No distortion of lower symmetry was looked for, except any that an order of spins or orbitals brings, so the crystal may be unstable against one.", "Its volume ends 7% smaller than in the measured structure from which it began. The calculation leaves out thermal and zero-point expansion.", "The strongest bonds, judged by their lengths, form separate C₆H₁₀O₂N₃ and BF₄ groups, and the shortest contact between those is H–O at 1.62 Å. That joins two of one kind of part, and not parts of different kinds. Between atoms other than H it is O–N at 2.68 Å.", "The NH₄F in the mixture lies 11 meV per atom below a measured form, which is in space group P6_3mc (COD 2107259).", "The relaxed crystal is itself among the listed phases, and the Materials Project or the COD lists a sample in its space group.", "No moments survive from a start with parallel spins.", "The band gap is direct, at the zone-boundary point k = (0.5, 0, −0.5). Here k is in the reciprocal axes of the conventional cell."]}, "run_times": {"relaxation_and_ground_state": ["The learned potential PET-MAD, first guess at the structure, which DFT may not use (52 atoms): 31 s on 4 vCPUs (AMD EPYC).", "r²SCAN+rVV10 single point, 2 runs (52 atoms, 24 k-points, spin-polarised): 16 to 17 s each on 16 vCPUs (AMD EPYC).", "r²SCAN+rVV10 relaxation, 4 runs (52 atoms): from 16 s (16 k-points, 5 steps) to 24 s (24 k-points, 13 steps) on 16 vCPUs (AMD EPYC), summing to 83 s.", "r²SCAN+rVV10 single point with band energies, 2 runs (52 atoms, 24 k-points): 15 s (bands at 25 k-points) and 31 s (bands at 82 k-points) on 16 vCPUs (AMD EPYC).", "Together these used 45 vCPU-minutes."]}}